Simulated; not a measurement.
{"property": "binding energies and charge levels of a defect pair", "host": "cubic BN", "formula": "BN", "space_group": "F-43m", "defect": "Be on a site of B next to C on a site of N", "symbol": "Be_B–C_N", "method": "The defects' values and the gaps are calculated by DFT, and not measured. The main ones are the hybrid HSE06's, with PBE0's and r²SCAN's beside them where those were obtained. The program is the DFT code, a plane-wave PAW code, at 420 eV, with one mean-value k-point in each supercell. In every functional the cell is held at r²SCAN's lattice, and the host's sites and the distances between them are r²SCAN's. At each charge r²SCAN relaxed many starts in the small cell (sites, bonds made or broken, spins and random moves), and the best of those in the main cell. HSE06 then relaxed the best few at the charges that might be stable, with further starts where a carrier might settle on one atom. PBE0, whose gap is wider, relaxed HSE06's lowest states again. Charged cells have Kumagai and Oba's correction (Phys. Rev. B 89, 195205), by our own code, with the static permittivity. Band edges are the perfect crystal's in the same functional, a hybrid's from a coarse mesh plus r²SCAN's change to a fine one, and they aren't shifted to the measured gap. As a check of the size, r²SCAN's lowest structures were relaxed again in the large cell. There is no spin–orbit coupling, dispersion term or vibrational energy. Each run's spin is collinear and fixed. Open shells with no net spin were tried only on dangling bonds in a covalent crystal, or where some moments had turned over by themselves. Holes on separate anions were mostly tried only with parallel spins, so their net spin is undecided.", "known_error": "Against 60 measured levels of pairs, most of them in Si and none a deep one in an oxide, this method's HSE06 missed by 0.09 eV on average and by at most 0.42, so close levels or spins may be in the wrong order, and 14 of the 60 came out metastable or at or beyond a band's edge. Against 18 measured binding energies HSE06 missed by 0.21 eV on average and by at most 0.74, nearly always binding too strongly. Other functionals' values weren't checked against measurements. Levels in wide-gap oxides and nitrides are probably less sure, since they move with the share of exact exchange. The large cell moved about 95% of r²SCAN's levels and bindings by 0.09 eV or less, though it tends to move a layered host's further. Searching 61 defects again, with three times the random moves, found a lower state in HSE06 for 5 of them, by 0.2 to 0.5 eV, and at 7 of 183 stable charges.", "definitions": "The two parts are nearest neighbours of their kinds of site, and an interstitial lies beside its partner or on an atom beside it. A binding energy is the separate parts' energy less the pair's, so it's positive where they attract. At a fixed charge the parts share it in the cheapest way that their counted states allow, which may leave a hole (h⁺) or an electron (e⁻) to the crystal. At a given Fermi level each has its own stable charge, and electrons come and go at that level. A neutral defect is the lowest of its neutral state and its charged ones with their carriers given to the crystal, at the band's edge or self-trapped. Each charge has the lowest sites, shape and spin that were found for it, so a level may join states on unlike sites. Levels are thermodynamic. Stable charges, structures and unlabelled values are HSE06's. A level at or just beyond an edge is of a localised state, and may lie inside the real gap, above all where HSE06's is too narrow. Another functional's values are for the same charges, from its own valence band, and may lie outside its own gap. They're left out where no such state was obtained in it, or its lowest isn't counted. A state isn't counted if a carrier has over 30% of its weight spread on the far half of the atoms, so shallow, hydrogen-like levels are missing, and such a donor or acceptor shows as charged across the gap. Nor is one in which the host breaks down at an extreme charge, by joining its anions with more holes than the parts bring or by further atoms leaving their sites, though most that have a milder charge's shape do count, as do most pairs with v_O at +2. Such states weren't searched in full. A state's energy is its cell's less the perfect cell's, with its electrons exchanged at the valence band's top and no reservoir for its atoms. Its nearest atoms are in Å from its middle. An atom's moment is the spin in its share of the cell, which can be a neighbour's dangling bond's. A small v is a vacancy.", "notes_with_values_in_HSE06_unless_they_name_another_method": ["Some of these results are doubtful; see the notes after them."], "band_gap_eV": {"HSE06": 5.79, "PBE0": 6.56, "r2SCAN": 5.0}, "binding_energies": {"at_fixed_charge": [{"reaction": "Be_B(-1) + C_N(+1) → Be_B–C_N(0)", "binding_eV": {"HSE06": 1.54, "PBE0": 1.55, "r2SCAN": 1.31, "r2SCAN_in_the_large_cell": 1.32}}, {"reaction": "Be_B(-1) + C_N(0) → Be_B–C_N(-1)", "binding_eV": {"HSE06": 0.41, "PBE0": 0.42, "r2SCAN": 0.29, "r2SCAN_in_the_large_cell": 0.3}}, {"reaction": "Be_B(-1) + C_N(-1) → Be_B–C_N(-2)", "binding_eV": {"HSE06": -1.86, "PBE0": -1.86, "r2SCAN": -1.85, "r2SCAN_in_the_large_cell": -1.85}}], "by_fermi_level_in_HSE06": [{"fermi_level": "the valence band's top", "reaction": "Be_B(-1) + C_N(+1) → Be_B–C_N(0)", "binding_eV": {"HSE06": 1.54}}, {"fermi_level": "mid-gap", "reaction": "Be_B(-1) + C_N(-1) → Be_B–C_N(-1) + e⁻", "binding_eV": {"HSE06": -1.49}}, {"fermi_level": "the conduction band's bottom", "reaction": "Be_B(-1) + C_N(-1) → Be_B–C_N(-2)", "binding_eV": {"HSE06": -1.86}}], "between_neutral_defects_in_HSE06": {"binding_eV": {"HSE06": 1.85}, "with_their_carriers_in_the_crystal": ["Be_B(-1)"]}, "further_apart_in_r2SCAN": {"charge": -2, "about": "Some pairings beyond nearest neighbours, on the nearest pair's kinds of site, each relaxed once at its spin, with no search. A negative energy means that it's bound more strongly.", "pairings": [{"sites_apart_Å": 2.99, "energy_above_the_nearest_pair_eV": {"r2SCAN": -1.24}}]}}, "stable_charges_in_HSE06": [0, -1, -2], "charge_transition_levels": [{"transition": "(0/-1)", "above_valence_band_eV": {"HSE06": 1.45, "PBE0": 1.81, "r2SCAN": 0.92, "r2SCAN_in_the_large_cell": 0.91}, "below_conduction_band_in_HSE06_eV": 4.35}, {"transition": "(-1/-2)", "above_valence_band_eV": {"HSE06": 3.27, "PBE0": 3.65, "r2SCAN": 2.73, "r2SCAN_in_the_large_cell": 2.73}, "below_conduction_band_in_HSE06_eV": 2.53}], "parts_alone": {"Be_B": {"stable_charges_in_HSE06": [-1], "charge_transition_levels": []}, "C_N": {"stable_charges_in_HSE06": [1, 0, -1], "charge_transition_levels": [{"transition": "(+1/0)", "above_valence_band_eV": {"HSE06": 0.31, "PBE0": 0.67, "r2SCAN": -0.09, "r2SCAN_in_the_large_cell": -0.11}, "below_conduction_band_in_HSE06_eV": 5.48}, {"transition": "(0/-1)", "above_valence_band_eV": {"HSE06": 1.0, "PBE0": 1.36, "r2SCAN": 0.59, "r2SCAN_in_the_large_cell": 0.58}, "below_conduction_band_in_HSE06_eV": 4.79}]}}, "states": [{"method": "HSE06", "charge": 2, "stable_for_fermi_levels_eV": null, "net_spin_μB": 0, "structure": "One Be lies 0.52 Å from a 4-fold site of B, with 3 N at 1.55 to 1.59 Å and 1 C at 1.97 Å. One C lies 0.75 Å from a 4-fold site of N, with 1 N at 1.45 Å, 2 B at 1.59 Å and 1 Be at 1.97 Å. Those two atoms are 1.97 Å apart. Of the host's other atoms, these have drawn apart: B–N from 1.56 to 2.45 Å.", "energy_eV": {"HSE06": 203.964}, "of_which_Kumagai_Oba_correction_eV": 0.892}, {"method": "HSE06", "charge": 0, "stable_for_fermi_levels_eV": [0.0, 1.45], "net_spin_μB": 0, "structure": "One C lies on a 4-fold site of N, with 3 B at 1.55 Å. One Be lies on a 4-fold site of B, with 3 N at 1.58 Å. Those two atoms are 2.11 Å apart.", "energy_eV": {"HSE06": 202.547}, "of_which_Kumagai_Oba_correction_eV": 0, "nearest_atoms": ["C 0.61 0.61 0.61", "Be -0.61 -0.61 -0.61", "B -0.51 1.37 1.37", "B 1.37 -0.51 1.37", "B 1.37 1.37 -0.51", "N -1.39 -1.39 0.52", "N 0.52 -1.39 -1.39", "N -1.39 0.52 -1.39"], "next_state_found": {"method": "HSE06", "higher_by_eV": {"HSE06": 0.91}, "net_spin_μB": 2, "structure": "One Be lies on a 4-fold site of B, with 3 N at 1.61 to 1.63 Å and 1 C at 1.82 Å. One C lies on a 4-fold site of N, with 3 B at 1.54 to 1.62 Å and 1 Be at 1.82 Å. Those two atoms are 1.82 Å apart. Its largest moments, in μB, are 0.84 on C and 0.13 on Be."}}, {"method": "HSE06", "charge": -1, "stable_for_fermi_levels_eV": [1.45, 3.27], "net_spin_μB": 1, "structure": "One C lies on a 4-fold site of N, with 3 B at 1.55 Å and 1 Be at 1.82 Å. One Be lies on a 4-fold site of B, with 3 N at 1.63 Å and 1 C at 1.82 Å. Those two atoms are 1.82 Å apart. Its largest moments, in μB, are 0.55 on C and 0.15 on Be.", "energy_eV": {"HSE06": 203.995}, "of_which_Kumagai_Oba_correction_eV": 0.27, "nearest_atoms": ["C 0.53 0.53 0.53", "Be -0.53 -0.53 -0.53", "B -0.50 1.34 1.34", "B 1.34 -0.50 1.34", "B 1.34 1.34 -0.50", "N -1.42 0.49 -1.42", "N 0.49 -1.42 -1.42", "N -1.42 -1.42 0.49"]}, {"method": "HSE06", "charge": -2, "stable_for_fermi_levels_eV": [3.27, 5.79], "net_spin_μB": 0, "structure": "One Be lies on a 4-fold site of B, with 1 C at 1.65 Å and 3 N at 1.67 Å. One C lies on a 4-fold site of N, with 3 B at 1.52 Å and 1 Be at 1.65 Å. Those two atoms are 1.65 Å apart.", "energy_eV": {"HSE06": 207.263}, "of_which_Kumagai_Oba_correction_eV": 1.064, "nearest_atoms": ["Be -0.48 0.48 0.48", "C 0.48 -0.48 -0.48", "B -0.45 -1.32 -1.32", "B 1.32 -1.32 0.45", "B 1.32 0.45 -1.32", "N -1.44 1.44 -0.48", "N 0.48 1.44 1.44", "N -1.44 -0.48 1.44"]}], "search": {"charges_tried": [-4, -3, -2, -1, 0, 1, 2], "r2SCAN_relaxations_in_the_small_cell": 254, "r2SCAN_relaxations_in_the_main_cell": 24, "HSE06_relaxations": 12}, "host_crystal": {"lattice": "relaxed in r²SCAN", "primitive_cell_Å": ["1.8048 -1.8048 0.0000", "-1.8048 0.0000 -1.8048", "1.8048 1.8048 0.0000"], "atoms_Å": ["B 0.0000 0.0000 0.0000", "N 0.9024 -0.9024 -0.9024"], "static_permittivity_in_r2SCAN_xx_yy_zz": [6.9, 6.9, 6.9], "supercells": {"small": {"atoms": 96, "nearest_image_Å": 8.8}, "main": {"atoms": 216, "nearest_image_Å": 10.8, "matrix": [[-3, 0, 3], [-3, 0, -3], [-3, -6, -3]], "k_point": [0.23, -0.23, -0.25]}, "large": {"atoms": 512, "nearest_image_Å": 14.4}}}, "notes_on_the_results": {"notes_with_values_in_HSE06_unless_they_name_another_method": ["Be_B(+1) has a state whose carrier is too diffuse for this cell (37% of it is on the far half of the atoms), which isn't counted. As the cell gives it, it would be stable by up to 0.19 eV, so a level near that band may be missing.", "Be_B(0) has a state whose carrier is too diffuse for this cell (32% of it is on the far half of the atoms), which isn't counted. As the cell gives it, it would be stable by up to 0.30 eV, so a level near that band may be missing."]}, "run_times": ["search of many r²SCAN relaxations, four at a time, in the small cell, 11 runs (96 atoms): 184 to 655 s each on 16 vCPUs (AMD EPYC).", "r²SCAN relaxation, in the main cell, 26 runs: 24 to 128 s each on 8 vCPUs (AMD EPYC, Intel Xeon).", "HSE06 band edges, in the primitive cell (2 atoms): 5 s on 32 vCPUs (AMD EPYC).", "r²SCAN band edges, in the primitive cell, 2 runs (2 atoms): 6 to 28 s each on 32 vCPUs (AMD EPYC).", "HSE06 relaxation, in the main cell, 13 runs: 4 to 18 s each on one H100.", "r²SCAN relaxation, in the large cell, 4 runs: 4 to 8 s each on one H100.", "PBE0 relaxation, in the main cell, 4 runs: 4 to 6 s each on one H100.", "PBE0 band edges, in the primitive cell (2 atoms): 5 s on 32 vCPUs (AMD EPYC)."]}